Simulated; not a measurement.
{"formula": "KTlBeBr4", "space_group": "P2_1/m", "property": "relaxed structure and formation energy", "method": {"name": "r²SCAN+rVV10", "program": "our DFT code"}, "notes": ["The values with spin–orbit coupling rest on a further run, with no atom moved. All the others leave it out. In our tests on six compounds, our DFT code and VASP differed by 0.01 eV per atom on average in the coupling's effect on the formation energy.", "The hull is built from a list of measured and predicted phases of these elements, in the same method. Most of those were relaxed by a learned potential and then loosely by DFT, which in a few left the potential's cell as it was.", "Without spin–orbit coupling, which lowers free atoms of Tl, Pb, Bi and Po, the cohesive energy is too high.", "A label such as Br1 counts that element's sites, in the structure's order.", "The formation energy is relative to bcc K, hcp Tl, hcp Be and solid Br₂.", "Our list of phases has no other structure of this formula, so none was compared.", "Without spin–orbit coupling, the gap in r²SCAN+rVV10 of a halide of Tl or Pb is typically about 10% too narrow.", "With spin–orbit coupling a gap in r²SCAN+rVV10 is usually too narrow, so it needn't be nearer the real one than the gap without."], "structure": {"cell": {"a": 6.687, "b": 7.083, "c": 9.287, "beta": 109.74}, "sites": [["K", "2e", 0.1984, 0.25, 0.0312], ["Tl", "2e", 0.3135, 0.25, 0.5916], ["Be", "2e", 0.8157, 0.25, 0.2218], ["Br", "2e", 0.5911, 0.25, 0.3451], ["Br", "2e", 0.6572, 0.25, 0.9702], ["Br", "4f", -0.0221, 0.5026, 0.716]], "relaxed_in": "r²SCAN+rVV10", "before_relaxation": {"source": "a calculated one from the Alexandria database", "space_group": "P2_1/m", "cell": {"a": 7.139, "b": 7.287, "c": 9.416, "beta": 108.23}, "sites": [["K", "2e", 0.2158, 0.25, 0.042], ["Tl", "2e", 0.2782, 0.25, 0.5724], ["Be", "2e", 0.7992, 0.25, 0.2138], ["Br", "2e", 0.5971, 0.25, 0.3474], ["Br", "2e", 0.6511, 0.25, 0.9709], ["Br", "4f", 0.0029, 0.5086, 0.7288]]}}, "values": {"formation_energy_eV_per_atom": -1.369, "energy_above_hull_meV_per_atom": 0, "cohesive_energy_eV_per_atom": 3.24, "band_gap_eV": 4.67, "gap_is_direct": false, "least_direct_gap_eV": 4.78, "density_g_per_cm3": 4.59, "volume_Å3_per_atom": 29.57, "magnetic_order": "none", "formation_energy_with_spin_orbit_eV_per_atom": -1.34, "band_gap_with_spin_orbit_eV": 4.16, "least_direct_gap_with_spin_orbit_eV": 4.19, "dimensions_of_bonding": 3, "is_polar": false, "nearest_neighbours_Å": {"Be–Br": 2.17, "K–Br": 3.2, "Tl–Br": 3.36}, "neighbours": {"K": "9 Br at 3.20 to 3.67 Å and 1 Be at 3.57 Å", "Tl": "8 Br at 3.36 to 3.61 Å", "Be": "4 Br (1 at 2.17, 2 at 2.18 and 1 at 2.22 Å) [BeBr₄ tetrahedron, angles 107 to 113°]", "Br1": "1 Be at 2.17 Å, 1 K at 3.20 Å and 3 Tl (1 at 3.40 and 2 at 3.61 Å)", "Br2": "1 Be at 2.22 Å, 4 K (1 at 3.30, 1 at 3.47 and 2 at 3.67 Å) and 1 Tl at 3.49 Å", "Br3": "1 Be at 2.18 Å, 2 K at 3.32 and 3.44 Å and 2 Tl at 3.36 and 3.37 Å"}, "shortest_distances_of_other_pairs_Å": {"Tl–Be": 3.89}, "lowest_mixture_of_other_formulas": [{"formula": "K2BeBr4", "space_group": "P2_1/m", "share_of_atoms": 0.5, "formation_energy_eV_per_atom": -1.668, "structure_is_by_analogy": true}, {"formula": "Tl2BeBr4", "space_group": "P2_1/m", "share_of_atoms": 0.5, "formation_energy_eV_per_atom": -1.071, "structure_is_by_analogy": true}], "energy_above_that_mixture_meV_per_atom": 0}, "notes_on_the_results": {"notes": ["DFT reaches this structure both by itself and after a learned potential has taken the relaxation's first steps. No distortion of lower symmetry was looked for, except any that an order of spins or orbitals brings, so the crystal may be unstable against one.", "Through its 8 Br, Tl shares edges with 4 Tl and 3 Be, and corners with 2 Tl and 2 Be. Through its 4 Br, Be shares edges with 3 Tl, and corners with 2 Tl. That count leaves out K.", "No moments survive from a start with parallel spins.", "The band gap is indirect, from a point near k = (0, 0.39, 0.49) to the zone-boundary point k = (0, 0, 0.5). The least direct gap lies at a point near k = (0, 0.39, 0.49). Here k is in the reciprocal axes of the conventional cell."], "on_the_method": {"known_error": "On compounds with a large volume per atom in our tests, it missed measured formation enthalpies by 0.06 eV per atom and volumes by 1.7% on average. Its competing phases and elements may have used any of our builds. Put on one zero, their energies agreed within 0.13 meV per atom in nine of ten, but about one magnetic run in fifty ended in another state."}}, "run_times": {"relaxation_and_ground_state": ["The learned potential PET-MAD, first guess at the structure, which DFT may not use (14 atoms): 14 s on 4 vCPUs (AMD EPYC).", "Our DFT code, r²SCAN+rVV10 single point, 3 runs (14 atoms): from 11 s (16 k-points) to 37 s (24 k-points, spin-polarised) on 4 vCPUs (Intel Xeon), summing to 72 s.", "Our DFT code, r²SCAN+rVV10 relaxation, 4 runs (14 atoms): from 5 s (16 k-points, 4 steps) to 14 s (24 k-points, 7 steps) on 16 vCPUs, summing to 39 s.", "Our DFT code, r²SCAN+rVV10 single point with band energies, 3 runs (14 atoms, 24 k-points): from 7 s (bands at 84 k-points) to 14 s (bands at 34 k-points) on 16 vCPUs, summing to 30 s.", "Our DFT code, r²SCAN+rVV10+SOC single point with band energies, 2 runs (14 atoms, 16 k-points): 17 s (with a search for the band edges over many further k-points) and 19 s (bands at 14 k-points) on 16 vCPUs (Intel Xeon).", "Together these used 34 vCPU-minutes."]}}